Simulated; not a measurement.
{"formula": "PtRhO4", "space_group": "P2/m", "property": "electric field gradients and quadrupole couplings", "method": {"name": "r²SCAN", "program": "dft", "known_error": "In our tests on 74 crystals, none a known magnet or with a U, 83 quadrupole couplings lay typically 10% from the measured ones, but small ones can be far off, and in four salts with nearly degenerate d orbitals Fe's Mössbauer splittings were mostly 1.6 to 3 times too large."}, "notes": ["The gradients are for atoms at rest. Vzz is the tensor's principal value of largest size. A coupling is the size of eQVzz/h, for the isotope's tabulated quadrupole moment Q (Stone, IAEA, INDC(NDS)-0833, 2021). A site's number counts its element's sites in the structure's order.", "Spin–orbit coupling is left out, which can move the gradients at and beside Pt. In our tests it moved some heavy elements' by next to nothing, and Bi's in Bi₂Se₃ by over half.", "The gradients are those of the magnetic state, whose order, uneven filling of the orbitals or slight distortion can give a site a gradient or an asymmetry that the structure's symmetry forbids. Where it makes a site's atoms differ, the largest is given. An NQR line leaves out the hyperfine field of that order, which would split it.", "The remaining notes are on the crystal's structure and ground state.", "Without a U, r²SCAN can turn an insulating oxide or halide with moments into a metal.", "The magnetic orders were compared without spin–orbit coupling, which is strong on Rh, and can change which is lowest.", "r²SCAN can give a metal moments that are too large, or that the real one lacks, and can choose the wrong order."], "caution": "Some of these results are doubtful; see the notes after them.", "values": {"sites": {"Pt": {"Vzz_1e21_V_per_m2": null}, "Rh": {"Vzz_1e21_V_per_m2": -5.22, "asymmetry": 0.27}, "O1": {"Vzz_1e21_V_per_m2": -12.2, "asymmetry": 0.47, "Vzz_axis": "at 86° to its shortest bond (to Pt)", "isotope": "17O", "quadrupole_coupling_size_MHz": 7.52, "highest_NQR_line_MHz": 2.17}, "O2": {"Vzz_1e21_V_per_m2": -16.2, "asymmetry": 0.05, "Vzz_axis": "at 82° to its shortest bond (to Rh)", "isotope": "17O", "quadrupole_coupling_size_MHz": 10.0, "highest_NQR_line_MHz": 3.01}}}, "structure": {"cell": {"a": 4.426, "b": 3.119, "c": 4.594, "beta": 90.11}, "sites": [["Pt", "1a", 0, 0, 0], ["Rh", "1h", 0.5, 0.5, 0.5], ["O", "2m", 0.2817, 0, 0.3341], ["O", "2n", 0.2238, 0.5, 0.836]], "relaxed_in": "r²SCAN", "starting_structure": "a calculated one from the Open Quantum Materials Database"}, "ground_state": {"method": "r²SCAN", "program": "dft", "energy_above_hull_meV_per_atom": 11, "magnetic_order": "ferromagnetic", "kind_of_order_is_decided_in_this_method": false}, "notes_on_the_results": {"notes": ["In 10²¹ V/m², Vzz comes out as −11.3 (asymmetry 0.97) at Pt. That isn't given as a value, since it's what is left of large parts that cancel, on which our codes have disagreed.", "By Löwdin's projections, O1's p orbital along the axis of Vzz holds 1.80 electrons, and the two across it 1.53 each on average; O2's p orbital along the axis of Vzz holds 1.86 electrons, and the two across it 1.51 each on average. These counts move charge from anions to cations, so they compare only between sites with like neighbours, and to about 0.03 electron. In our tests such counts followed large changes of a gradient, but not always those of about 10%.", "At Rh, a coarser mesh of k-points may change the gradient by up to a quarter, or by 0.04 × 10²¹ V/m² where it is small.", "Where the asymmetry is near 1, Vzz's sign and axis say little.", "The remaining notes are on the crystal's structure and ground state.", "The magnetic order is undecided, since the lowest states are too close to rank with confidence."]}, "run_times": {"this_property": ["r²SCAN single point with electric field gradients, 2 runs (6 atoms, spin-polarised): 49 s (2,856 k-points) and 1.7 min (6,084 k-points) on 16 vCPUs (AMD EPYC).", "r²SCAN single point (6 atoms, 1,408 k-points, spin-polarised): 32 s on 16 vCPUs (AMD EPYC).", "Together these used 49 vCPU-minutes."]}}